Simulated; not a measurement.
{"formula": "NiRh4Zn2Ge", "space_group": "P4/mmm", "property": "orbital make-up of the electronic states", "method": {"name": "r²SCAN, with Löwdin's projections of the states", "program": "our DFT code", "known_error": "In our tests on 61 crystals, our DFT code and VASP agreed within 0.05 eV on a centre and 1 point on a share nine times in ten, but another choice of orbitals often changes a share by 10 to 60% of itself, and typically moves a centre by 0.1 eV, or by 0.3 for an early metal's d and 0.7 for a metal's p."}, "notes": ["Our DFT code projects the states on free atoms' orbitals, made orthogonal by Löwdin's method, and our own script averages over energy, so counts and shares are approximate.", "A shell's centre is the mean energy of the middle 80% of its filled states, over all its element's atoms, and its marks are the means around their 10% and 90% points. Its count includes its share of the bonds, so a formally empty shell has one too.", "In our tests against measurement (in arXiv:1505.05245 and arXiv:2007.11150), r²SCAN put the d states of Zn and Cd 1.6 to 3.2 eV too high.", "Energies are from the Fermi level, and states are counted down to −12 eV, or −17 for Zn 3d, Ge 4s and Ge 4p. A shell may have gaps between its marks, so its centre is a mean and needn't be a level. Weight in a distant band can pull a mark far out, and the centre too.", "Densities of states are of both spins, and are converged to about 5%, except beside narrow peaks and in dips. Those at the Fermi level are averaged over about 0.1 eV, so beside a steep edge they take in its tail.", "The rest of the states lies in shells that aren't named, such as most elements' outer s, or in no orbital, as between the atoms. Most metals' empty p shells aren't projected on, so their neighbours' counts and shares take in part of that weight.", "The remaining notes are on the crystal's structure and ground state.", "r²SCAN can give a metal moments that are too large, or that the real one lacks, and can choose the wrong order."], "structure": {"cell": {"a": 4.207, "c": 5.935}, "sites": [["Ni", "1a", 0, 0, 0], ["Rh", "4i", 0, 0.5, 0.2527], ["Zn", "1b", 0, 0, 0.5], ["Zn", "1c", 0.5, 0.5, 0], ["Ge", "1d", 0.5, 0.5, 0.5]], "relaxed_in": "r²SCAN", "starting_structure": "a calculated one from the Open Quantum Materials Database"}, "values": {"filled_shells": {"Ni 3d": {"electrons_per_atom": 8.6, "centre_eV": -2.5, "lower_mark_eV": -4.2, "upper_mark_eV": -0.9}, "Rh 4d": {"electrons_per_atom": 8.6, "centre_eV": -2.7, "lower_mark_eV": -5.4, "upper_mark_eV": -1.0}, "Zn 3d": {"electrons_per_atom": 10.0, "centre_eV": -7.29, "lower_mark_eV": -7.6, "upper_mark_eV": -6.2}, "Ge 4s": {"electrons_per_atom": 1.4, "centre_eV": -9.97, "lower_mark_eV": -11.2, "upper_mark_eV": -4.5}, "Ge 4p": {"electrons_per_atom": 2.9, "centre_eV": -4.85, "lower_mark_eV": -7.5, "upper_mark_eV": -1.8}}, "states_at_the_fermi_level_per_eV_per_atom": 0.28, "mean_states_per_eV_per_atom_in_ranges_from_the_fermi_level": {"−1.5 to 0 eV": 0.94, "−0.3 to 0 eV": 0.26, "0 to 0.3 eV": 0.6, "0 to 1.5 eV": 0.46}, "shares_at_the_fermi_level_percent": {"Rh 4d": 53, "Ni 3d": 30, "Ge 4p": 4, "Ge 4s": 1, "Zn 3d": 1, "the rest": 11}, "states_at_the_fermi_level_per_eV_per_atom_of_its_element": {"Ni 3d": 0.67, "Rh 4d": 0.3, "Zn 3d": 0.009, "Ge 4s": 0.026, "Ge 4p": 0.095}}, "ground_state": {"method": "r²SCAN", "program": "our DFT code", "energy_above_hull_meV_per_atom": 34, "magnetic_order": "ferromagnetic"}, "notes_on_the_results": {"notes": ["Within 1.5 eV of the Fermi level the density of states, per eV and atom and averaged over about 0.1 eV, is highest (1.58) at the lower end of that range. Within 1.5 eV of the Fermi level it is lowest (0.24) at −0.05 eV."]}, "run_times": {"this_property": ["Our DFT code, r²SCAN single point with density of states (8 atoms, 486 k-points, 2,816-point k-mesh for the density of states, spin-polarised): 39 s on 16 vCPUs (AMD EPYC)."]}}